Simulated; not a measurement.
{"formula": "Ba4Lu6O13", "space_group": "Iba2", "property": "infrared spectrum", "method": {"name": "r²SCAN, from the harmonic vibrations at Γ and the Born charges", "program": "dft", "known_error": "In our tests of r²SCAN on 200 measured infrared and Raman lines of 41 crystals, half of the frequencies were within 1.6% and nine in ten within 7%, soft ones worst, but no intensity was compared with a measurement."}, "notes": ["By symmetry, the optical modes are 34A2, seen in Raman spectra alone; and 33A1 + 34B1 + 34B2, seen in both Raman and infrared spectra.", "Only a few kinds of bond are examined in naming a mode's motion, so it may also stretch others.", "The lines are at their harmonic, transverse frequencies. Stability away from Γ wasn't calculated. Intensities are areas, averaged over directions and for a mole of the formula as it's written. A relative one has the largest as 100, and is null where symmetry forbids the line. Brackets give the direction of the field that is absorbed. Only the main shares of the kinetic energy are given.", "The remaining notes are on the crystal's structure and ground state.", "The gap in r²SCAN is typically 20 to 30% too narrow, by our tests."], "structure": {"cell": {"a": 12.184, "b": 20.907, "c": 5.982}, "sites": [["Ba", "8c", 0.1202, 0.3337, 0], ["Ba", "8c", 0.1423, 0.1584, 0.0056], ["Lu", "8c", 0.1036, 0.4502, 0.5117], ["Lu", "8c", 0.1233, 0.2419, 0.5012], ["Lu", "8c", 0.129, 0.0351, 0.5758], ["O", "4a", 0, 0, 0.3146], ["O", "8c", 0.0037, 0.2351, 0.7591], ["O", "8c", 0.0671, 0.4507, 0.8644], ["O", "8c", 0.1162, 0.3512, 0.4814], ["O", "8c", 0.1442, 0.1307, 0.5038], ["O", "8c", 0.2267, 0.0315, 0.8869], ["O", "8c", 0.2495, 0.2534, 0.7513]], "relaxed_in": "r²SCAN", "starting_structure": "a calculated one from the Materials Project"}, "values": {"infrared_active_lines": 101, "strongest_line_cm-1": 267, "its_intensity_km_per_mol": 1636, "total_intensity_km_per_mol": 16805, "highest_polar_longitudinal_frequency_cm-1": 746, "lines": [{"frequency_cm-1": 46, "symmetry": "A1 (∥ c)", "relative_intensity": 0, "raman_active": true, "kinetic_energy": "Ba 49%, Lu 45%"}, {"frequency_cm-1": 48, "symmetry": "A1 (∥ c)", "relative_intensity": 0, "raman_active": true, "kinetic_energy": "Lu 68%, O 17%, Ba 16%"}, {"frequency_cm-1": 52, "symmetry": "B1 (∥ a)", "relative_intensity": 2, "raman_active": true, "kinetic_energy": "Lu 52%, Ba 31%, O 17%"}, {"frequency_cm-1": 58, "symmetry": "A1 (∥ c)", "relative_intensity": 2, "raman_active": true, "kinetic_energy": "Lu 51%, Ba 31%, O 18%"}, {"frequency_cm-1": 61, "symmetry": "B2 (∥ b)", "relative_intensity": 0, "raman_active": true, "kinetic_energy": "Ba 39%, Lu 35%, O 26%"}, {"frequency_cm-1": 62, "symmetry": "B1 (∥ a)", "relative_intensity": 0, "raman_active": true, "kinetic_energy": "Lu 58%, Ba 28%"}, {"frequency_cm-1": 64, "symmetry": "B1 (∥ a)", "relative_intensity": 1, "raman_active": true, "kinetic_energy": "Lu 57%, Ba 35%"}, {"frequency_cm-1": 65, "symmetry": "A2", "relative_intensity": null, "raman_active": true, "kinetic_energy": "Ba 74%, Lu 16%"}, {"frequency_cm-1": 71, "symmetry": "B2 (∥ b)", "relative_intensity": 0, "raman_active": true, "kinetic_energy": "Ba 80%"}, {"frequency_cm-1": 71, "symmetry": "A2", "relative_intensity": null, "raman_active": true, "kinetic_energy": "Ba 90%"}, {"frequency_cm-1": 72, "symmetry": "A1 (∥ c)", "relative_intensity": 2, "raman_active": true, "kinetic_energy": "Ba 44%, O 38%, Lu 18%"}, {"frequency_cm-1": 75, "symmetry": "B1 (∥ a)", "relative_intensity": 0, "raman_active": true, "kinetic_energy": "Ba 68%, Lu 24%"}, {"frequency_cm-1": 76, "symmetry": "B2 (∥ b)", "relative_intensity": 0, "raman_active": true, "kinetic_energy": "Ba 78%, Lu 19%"}, {"frequency_cm-1": 78, "symmetry": "A1 (∥ c)", "relative_intensity": 0, "raman_active": true, "kinetic_energy": "Ba 76%"}, {"frequency_cm-1": 80, "symmetry": "B1 (∥ a)", "relative_intensity": 0, "raman_active": true, "kinetic_energy": "Lu 47%, Ba 46%"}, {"frequency_cm-1": 84, "symmetry": "B1 (∥ a)", "relative_intensity": 0, "raman_active": true, "kinetic_energy": "Ba 78%, Lu 19%"}, {"frequency_cm-1": 84, "symmetry": "A2", "relative_intensity": null, "raman_active": true, "kinetic_energy": "Lu 56%, Ba 34%"}, {"frequency_cm-1": 85, "symmetry": "A2", "relative_intensity": null, "raman_active": true, "kinetic_energy": "Ba 79%, O 17%"}, {"frequency_cm-1": 86, "symmetry": "A1 (∥ c)", "relative_intensity": 3, "raman_active": true, "kinetic_energy": "O 39%, Lu 34%, Ba 27%"}, {"frequency_cm-1": 87, "symmetry": "B2 (∥ b)", "relative_intensity": 0, "raman_active": true, "kinetic_energy": "Lu 57%, Ba 33%"}, {"frequency_cm-1": 92, "symmetry": "A2", "relative_intensity": null, "raman_active": true, "kinetic_energy": "Ba 86%"}, {"frequency_cm-1": 93, "symmetry": "A1 (∥ c)", "relative_intensity": 0, "raman_active": true, "kinetic_energy": "Ba 71%, O 22%"}, {"frequency_cm-1": 93, "symmetry": "B2 (∥ b)", "relative_intensity": 2, "raman_active": true, "kinetic_energy": "Lu 49%, Ba 37%"}, {"frequency_cm-1": 94, "symmetry": "B2 (∥ b)", "relative_intensity": 0, "raman_active": true, "kinetic_energy": "Lu 56%, Ba 28%, O 15%"}, {"frequency_cm-1": 97, "symmetry": "A2", "relative_intensity": null, "raman_active": true, "kinetic_energy": "Lu 85%"}, {"frequency_cm-1": 101, "symmetry": "B1 (∥ a)", "relative_intensity": 1, "raman_active": true, "kinetic_energy": "Lu 52%, Ba 33%, O 16%"}, {"frequency_cm-1": 102, "symmetry": "B2 (∥ b)", "relative_intensity": 0, "raman_active": true, "kinetic_energy": "Ba 80%"}, {"frequency_cm-1": 107, "symmetry": "B2 (∥ b)", "relative_intensity": 1, "raman_active": true, "kinetic_energy": "Lu 58%, Ba 27%"}, {"frequency_cm-1": 107, "symmetry": "A2", "relative_intensity": null, "raman_active": true, "kinetic_energy": "Lu 61%, Ba 36%"}, {"frequency_cm-1": 109, "symmetry": "A1 (∥ c)", "relative_intensity": 3, "raman_active": true, "kinetic_energy": "Ba 56%, Lu 29%"}, {"frequency_cm-1": 109, "symmetry": "B1 (∥ a)", "relative_intensity": 5, "raman_active": true, "kinetic_energy": "Ba 54%, Lu 31%"}, {"frequency_cm-1": 110, "symmetry": "A2", "relative_intensity": null, "raman_active": true, "kinetic_energy": "Ba 56%, Lu 39%"}, {"frequency_cm-1": 110, "symmetry": "B2 (∥ b)", "relative_intensity": 3, "raman_active": true, "kinetic_energy": "Lu 65%, Ba 23%"}, {"frequency_cm-1": 117, "symmetry": "B1 (∥ a)", "relative_intensity": 13, "raman_active": true, "kinetic_energy": "Lu 46%, Ba 45%"}, {"frequency_cm-1": 118, "symmetry": "B2 (∥ b)", "relative_intensity": 0, "raman_active": true, "kinetic_energy": "Lu 64%, Ba 35%"}, {"frequency_cm-1": 119, "symmetry": "A1 (∥ c)", "relative_intensity": 15, "raman_active": true, "kinetic_energy": "Lu 44%, Ba 32%, O 24%"}, {"frequency_cm-1": 122, "symmetry": "A2", "relative_intensity": null, "raman_active": true, "kinetic_energy": "Lu 36%, Ba 34%, O 30%"}, {"frequency_cm-1": 123, "symmetry": "A2", "relative_intensity": null, "raman_active": true, "kinetic_energy": "Lu 67%, Ba 18%, O 16%"}, {"frequency_cm-1": 125, "symmetry": "B1 (∥ a)", "relative_intensity": 2, "raman_active": true, "kinetic_energy": "Ba 45%, Lu 42%"}, {"frequency_cm-1": 126, "symmetry": "B1 (∥ a)", "relative_intensity": 0, "raman_active": true, "kinetic_energy": "Lu 50%, Ba 32%, O 19%"}, {"frequency_cm-1": 131, "symmetry": "B1 (∥ a)", "relative_intensity": 0, "raman_active": true, "kinetic_energy": "O 47%, Lu 37%, Ba 16%"}, {"frequency_cm-1": 132, "symmetry": "A1 (∥ c)", "relative_intensity": 0, "raman_active": true, "kinetic_energy": "Ba 47%, Lu 32%, O 21%"}, {"frequency_cm-1": 133, "symmetry": "A2", "relative_intensity": null, "raman_active": true, "kinetic_energy": "Lu 54%, O 35%"}, {"frequency_cm-1": 134, "symmetry": "A1 (∥ c)", "relative_intensity": 0, "raman_active": true, "kinetic_energy": "Lu 64%, Ba 22%"}, {"frequency_cm-1": 134, "symmetry": "B2 (∥ b)", "relative_intensity": 2, "raman_active": true, "kinetic_energy": "O 57%, Lu 29%"}, {"frequency_cm-1": 141, "symmetry": "B2 (∥ b)", "relative_intensity": 6, "raman_active": true, "kinetic_energy": "Lu 48%, O 27%, Ba 25%"}, {"frequency_cm-1": 142, "symmetry": "B1 (∥ a)", "relative_intensity": 2, "raman_active": true, "kinetic_energy": "Lu 53%, Ba 24%, O 23%"}, {"frequency_cm-1": 143, "symmetry": "A1 (∥ c)", "relative_intensity": 0, "raman_active": true, "kinetic_energy": "Lu 48%, O 42%"}, {"frequency_cm-1": 146, "symmetry": "A2", "relative_intensity": null, "raman_active": true, "kinetic_energy": "Lu 60%, O 34%"}, {"frequency_cm-1": 153, "symmetry": "B2 (∥ b)", "relative_intensity": 0, "raman_active": true, "kinetic_energy": "O 48%, Lu 43%"}, {"frequency_cm-1": 153, "symmetry": "A1 (∥ c)", "relative_intensity": 2, "raman_active": true, "kinetic_energy": "Lu 46%, O 44%"}, {"frequency_cm-1": 155, "symmetry": "B2 (∥ b)", "relative_intensity": 0, "raman_active": true, "kinetic_energy": "Lu 62%, O 38%"}, {"frequency_cm-1": 156, "symmetry": "A2", "relative_intensity": null, "raman_active": true, "kinetic_energy": "Lu 81%"}, {"frequency_cm-1": 157, "symmetry": "B1 (∥ a)", "relative_intensity": 0, "raman_active": true, "kinetic_energy": "Lu 75%"}, {"frequency_cm-1": 164, "symmetry": "A1 (∥ c)", "relative_intensity": 0, "raman_active": true, "kinetic_energy": "Lu 55%, Ba 41%"}, {"frequency_cm-1": 168, "symmetry": "A2", "relative_intensity": null, "raman_active": true, "kinetic_energy": "Lu 73%, O 19%"}, {"frequency_cm-1": 170, "symmetry": "A2", "relative_intensity": null, "raman_active": true, "kinetic_energy": "Lu 57%, Ba 30%"}, {"frequency_cm-1": 171, "symmetry": "B2 (∥ b)", "relative_intensity": 2, "raman_active": true, "kinetic_energy": "O 43%, Lu 34%, Ba 22%"}, {"frequency_cm-1": 172, "symmetry": "A1 (∥ c)", "relative_intensity": 0, "raman_active": true, "kinetic_energy": "Lu 78%, O 20%"}, {"frequency_cm-1": 174, "symmetry": "B1 (∥ a)", "relative_intensity": 1, "raman_active": true, "kinetic_energy": "O 63%, Lu 35%"}, {"frequency_cm-1": 174, "symmetry": "A1 (∥ c)", "relative_intensity": 0, "raman_active": true, "kinetic_energy": "O 70%, Lu 22%"}, {"frequency_cm-1": 177, "symmetry": "B2 (∥ b)", "relative_intensity": 0, "raman_active": true, "kinetic_energy": "Lu 64%, O 19%, Ba 17%"}, {"frequency_cm-1": 182, "symmetry": "A2", "relative_intensity": null, "raman_active": true, "kinetic_energy": "O 71%, Lu 28%"}, {"frequency_cm-1": 183, "symmetry": "B1 (∥ a)", "relative_intensity": 0, "raman_active": true, "kinetic_energy": "O 64%, Lu 35%"}, {"frequency_cm-1": 188, "symmetry": "A1 (∥ c)", "relative_intensity": 3, "raman_active": true, "kinetic_energy": "Lu 49%, O 46%"}, {"frequency_cm-1": 195, "symmetry": "A2", "relative_intensity": null, "raman_active": true, "kinetic_energy": "O 79%, Lu 17%"}, {"frequency_cm-1": 196, "symmetry": "B1 (∥ a)", "relative_intensity": 10, "raman_active": true, "kinetic_energy": "O 82%, Lu 16%"}, {"frequency_cm-1": 200, "symmetry": "A1 (∥ c)", "relative_intensity": 11, "raman_active": true, "kinetic_energy": "O 55%, Lu 41%"}, {"frequency_cm-1": 202, "symmetry": "A2", "relative_intensity": null, "raman_active": true, "kinetic_energy": "Lu 53%, O 44%"}, {"frequency_cm-1": 206, "symmetry": "B2 (∥ b)", "relative_intensity": 0, "raman_active": true, "kinetic_energy": "O 71%, Lu 24%"}, {"frequency_cm-1": 213, "symmetry": "A1 (∥ c)", "relative_intensity": 41, "raman_active": true, "kinetic_energy": "O 92%"}, {"frequency_cm-1": 216, "symmetry": "A2", "relative_intensity": null, "raman_active": true, "kinetic_energy": "O 89%"}, {"frequency_cm-1": 217, "symmetry": "B2 (∥ b)", "relative_intensity": 3, "raman_active": true, "kinetic_energy": "O 76%, Lu 21%"}, {"frequency_cm-1": 221, "symmetry": "A1 (∥ c)", "relative_intensity": 47, "raman_active": true, "kinetic_energy": "O 75%, Lu 22%"}, {"frequency_cm-1": 223, "symmetry": "B1 (∥ a)", "relative_intensity": 34, "raman_active": true, "kinetic_energy": "O 88%"}, {"frequency_cm-1": 223, "symmetry": "A2", "relative_intensity": null, "raman_active": true, "kinetic_energy": "O 69%, Lu 28%"}, {"frequency_cm-1": 225, "symmetry": "B1 (∥ a)", "relative_intensity": 59, "raman_active": true, "kinetic_energy": "O 82%, Lu 16%"}, {"frequency_cm-1": 227, "symmetry": "B1 (∥ a)", "relative_intensity": 31, "raman_active": true, "kinetic_energy": "O 70%, Lu 27%"}, {"frequency_cm-1": 230, "symmetry": "B2 (∥ b)", "relative_intensity": 42, "raman_active": true, "kinetic_energy": "O 77%, Lu 19%"}, {"frequency_cm-1": 236, "symmetry": "A2", "relative_intensity": null, "raman_active": true, "kinetic_energy": "O 70%, Lu 26%"}, {"frequency_cm-1": 245, "symmetry": "B2 (∥ b)", "relative_intensity": 2, "raman_active": true, "kinetic_energy": "O 87%"}, {"frequency_cm-1": 254, "symmetry": "B1 (∥ a)", "relative_intensity": 2, "raman_active": true, "kinetic_energy": "O 83%"}, {"frequency_cm-1": 260, "symmetry": "A1 (∥ c)", "relative_intensity": 6, "raman_active": true, "kinetic_energy": "O 66%, Lu 26%"}, {"frequency_cm-1": 265, "symmetry": "B1 (∥ a)", "relative_intensity": 0, "raman_active": true, "kinetic_energy": "O 91%"}, {"frequency_cm-1": 267, "symmetry": "B2 (∥ b)", "relative_intensity": 100, "raman_active": true, "kinetic_energy": "O 89%"}, {"frequency_cm-1": 268, "symmetry": "A2", "relative_intensity": null, "raman_active": true, "kinetic_energy": "O 94%"}, {"frequency_cm-1": 275, "symmetry": "A1 (∥ c)", "relative_intensity": 2, "raman_active": true, "kinetic_energy": "O 97%"}, {"frequency_cm-1": 276, "symmetry": "B2 (∥ b)", "relative_intensity": 30, "raman_active": true, "kinetic_energy": "O 92%"}, {"frequency_cm-1": 292, "symmetry": "B1 (∥ a)", "relative_intensity": 1, "raman_active": true, "kinetic_energy": "O 91%"}, {"frequency_cm-1": 293, "symmetry": "A2", "relative_intensity": null, "raman_active": true, "kinetic_energy": "O 95%"}, {"frequency_cm-1": 309, "symmetry": "B2 (∥ b)", "relative_intensity": 12, "raman_active": true, "kinetic_energy": "O 95%"}, {"frequency_cm-1": 310, "symmetry": "A1 (∥ c)", "relative_intensity": 44, "raman_active": true, "kinetic_energy": "O 94%", "motion": "stretches Lu–O"}, {"frequency_cm-1": 322, "symmetry": "A1 (∥ c)", "relative_intensity": 7, "raman_active": true, "kinetic_energy": "O 93%"}, {"frequency_cm-1": 323, "symmetry": "B2 (∥ b)", "relative_intensity": 22, "raman_active": true, "kinetic_energy": "O 94%"}, {"frequency_cm-1": 336, "symmetry": "A1 (∥ c)", "relative_intensity": 7, "raman_active": true, "kinetic_energy": "O 95%"}, {"frequency_cm-1": 340, "symmetry": "B1 (∥ a)", "relative_intensity": 61, "raman_active": true, "kinetic_energy": "O 94%", "motion": "stretches Lu–O"}, {"frequency_cm-1": 343, "symmetry": "A2", "relative_intensity": null, "raman_active": true, "kinetic_energy": "O 97%"}, {"frequency_cm-1": 355, "symmetry": "B2 (∥ b)", "relative_intensity": 0, "raman_active": true, "kinetic_energy": "O 96%"}, {"frequency_cm-1": 356, "symmetry": "B1 (∥ a)", "relative_intensity": 13, "raman_active": true, "kinetic_energy": "O 97%", "motion": "stretches Lu–O"}, {"frequency_cm-1": 360, "symmetry": "A2", "relative_intensity": null, "raman_active": true, "kinetic_energy": "O 96%"}, {"frequency_cm-1": 385, "symmetry": "B1 (∥ a)", "relative_intensity": 11, "raman_active": true, "kinetic_energy": "O 96%", "motion": "stretches Lu–O"}, {"frequency_cm-1": 389, "symmetry": "B2 (∥ b)", "relative_intensity": 0, "raman_active": true, "kinetic_energy": "O 96%", "motion": "stretches Lu–O"}, {"frequency_cm-1": 395, "symmetry": "A1 (∥ c)", "relative_intensity": 1, "raman_active": true, "kinetic_energy": "O 97%", "motion": "stretches Lu–O"}, {"frequency_cm-1": 401, "symmetry": "A1 (∥ c)", "relative_intensity": 56, "raman_active": true, "kinetic_energy": "O 95%", "motion": "stretches Lu–O"}, {"frequency_cm-1": 404, "symmetry": "B1 (∥ a)", "relative_intensity": 7, "raman_active": true, "kinetic_energy": "O 99%"}, {"frequency_cm-1": 408, "symmetry": "B2 (∥ b)", "relative_intensity": 0, "raman_active": true, "kinetic_energy": "O 98%", "motion": "stretches Lu–O"}, {"frequency_cm-1": 409, "symmetry": "B1 (∥ a)", "relative_intensity": 15, "raman_active": true, "kinetic_energy": "O 96%", "motion": "stretches Lu–O"}, {"frequency_cm-1": 415, "symmetry": "A2", "relative_intensity": null, "raman_active": true, "kinetic_energy": "O 98%", "motion": "stretches Lu–O"}, {"frequency_cm-1": 435, "symmetry": "A2", "relative_intensity": null, "raman_active": true, "kinetic_energy": "O 97%", "motion": "stretches Lu–O"}, {"frequency_cm-1": 440, "symmetry": "B2 (∥ b)", "relative_intensity": 11, "raman_active": true, "kinetic_energy": "O 95%", "motion": "stretches Lu–O"}, {"frequency_cm-1": 460, "symmetry": "B1 (∥ a)", "relative_intensity": 0, "raman_active": true, "kinetic_energy": "O 94%", "motion": "stretches Lu–O"}, {"frequency_cm-1": 466, "symmetry": "A2", "relative_intensity": null, "raman_active": true, "kinetic_energy": "O 98%", "motion": "stretches Lu–O"}, {"frequency_cm-1": 476, "symmetry": "A2", "relative_intensity": null, "raman_active": true, "kinetic_energy": "O 95%", "motion": "stretches Lu–O"}, {"frequency_cm-1": 478, "symmetry": "B2 (∥ b)", "relative_intensity": 29, "raman_active": true, "kinetic_energy": "O 92%", "motion": "stretches Lu–O"}, {"frequency_cm-1": 481, "symmetry": "A1 (∥ c)", "relative_intensity": 9, "raman_active": true, "kinetic_energy": "O 99%", "motion": "stretches Lu–O"}, {"frequency_cm-1": 486, "symmetry": "A1 (∥ c)", "relative_intensity": 0, "raman_active": true, "kinetic_energy": "O 95%", "motion": "stretches Lu–O"}, {"frequency_cm-1": 499, "symmetry": "B2 (∥ b)", "relative_intensity": 27, "raman_active": true, "kinetic_energy": "O 97%", "motion": "stretches Lu–O"}, {"frequency_cm-1": 504, "symmetry": "A2", "relative_intensity": null, "raman_active": true, "kinetic_energy": "O 96%", "motion": "stretches Lu–O"}, {"frequency_cm-1": 510, "symmetry": "B1 (∥ a)", "relative_intensity": 0, "raman_active": true, "kinetic_energy": "O 96%", "motion": "stretches Lu–O"}, {"frequency_cm-1": 536, "symmetry": "A1 (∥ c)", "relative_intensity": 59, "raman_active": true, "kinetic_energy": "O 97%", "motion": "stretches Lu–O"}, {"frequency_cm-1": 548, "symmetry": "B1 (∥ a)", "relative_intensity": 64, "raman_active": true, "kinetic_energy": "O 97%", "motion": "stretches Lu–O"}, {"frequency_cm-1": 556, "symmetry": "A2", "relative_intensity": null, "raman_active": true, "kinetic_energy": "O 99%", "motion": "stretches Lu–O"}, {"frequency_cm-1": 557, "symmetry": "B2 (∥ b)", "relative_intensity": 55, "raman_active": true, "kinetic_energy": "O 98%", "motion": "stretches Lu–O"}, {"frequency_cm-1": 567, "symmetry": "B2 (∥ b)", "relative_intensity": 2, "raman_active": true, "kinetic_energy": "O 99%", "motion": "stretches Lu–O"}, {"frequency_cm-1": 580, "symmetry": "B1 (∥ a)", "relative_intensity": 0, "raman_active": true, "kinetic_energy": "O 97%", "motion": "stretches Lu–O"}, {"frequency_cm-1": 580, "symmetry": "A2", "relative_intensity": null, "raman_active": true, "kinetic_energy": "O 99%", "motion": "stretches Lu–O"}, {"frequency_cm-1": 589, "symmetry": "B2 (∥ b)", "relative_intensity": 0, "raman_active": true, "kinetic_energy": "O 98%", "motion": "stretches Lu–O"}, {"frequency_cm-1": 596, "symmetry": "A2", "relative_intensity": null, "raman_active": true, "kinetic_energy": "O 99%", "motion": "stretches Lu–O"}, {"frequency_cm-1": 605, "symmetry": "A1 (∥ c)", "relative_intensity": 6, "raman_active": true, "kinetic_energy": "O 100%", "motion": "stretches Lu–O"}, {"frequency_cm-1": 613, "symmetry": "B1 (∥ a)", "relative_intensity": 0, "raman_active": true, "kinetic_energy": "O 99%", "motion": "stretches Lu–O"}, {"frequency_cm-1": 615, "symmetry": "A1 (∥ c)", "relative_intensity": 0, "raman_active": true, "kinetic_energy": "O 96%", "motion": "stretches Lu–O"}, {"frequency_cm-1": 637, "symmetry": "A1 (∥ c)", "relative_intensity": 1, "raman_active": true, "kinetic_energy": "O 96%", "motion": "stretches Lu–O"}, {"frequency_cm-1": 686, "symmetry": "B2 (∥ b)", "relative_intensity": 0, "raman_active": true, "kinetic_energy": "O 98%", "motion": "stretches Lu–O"}, {"frequency_cm-1": 715, "symmetry": "A2", "relative_intensity": null, "raman_active": true, "kinetic_energy": "O 97%", "motion": "stretches Lu–O"}, {"frequency_cm-1": 745, "symmetry": "B1 (∥ a)", "relative_intensity": 1, "raman_active": true, "kinetic_energy": "O 100%", "motion": "stretches Lu–O"}]}, "ground_state": {"method": "r²SCAN", "program": "dft", "energy_above_hull_meV_per_atom": 64, "magnetic_order": "none"}, "notes_on_the_results": {"notes": ["The Born charges, as means over directions and each element's atoms, are 2.65 for Ba, 3.49 for Lu and −2.42 for O. A line's dipole needn't follow from the mean Born charges, since their principal values run from 2.85 to 4.11 for Lu and from −3.52 to −1.36 for O.", "The remaining notes are on the crystal's structure and ground state.", "The crystal's relaxation began in space group P1 with 46 atoms in the primitive cell, and ended within 0.03 Å of the higher symmetry of space group Iba2."]}, "run_times": {"this_property": ["r²SCAN DFPT Γ-point phonons, permittivity and Born charges with their ground state (46 atoms, 24 k-points, further k-points of its own for the field's response): 41 min on 16 vCPUs (AMD EPYC)."]}}